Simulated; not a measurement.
{"formula": "PtGe", "space_group": "Pnma", "property": "electric field gradients and quadrupole couplings", "method": {"name": "r²SCAN", "program": "dft", "known_error": "In our tests on 74 crystals, 83 quadrupole couplings of various elements lay typically 10% from the measured ones, and within 25% four times in five, though small ones can be far off."}, "notes": ["The gradients are for atoms at rest. Vzz is the tensor's principal value of largest size. A coupling is the size of eQVzz/h, for the isotope's tabulated quadrupole moment Q (Stone, IAEA, INDC(NDS)-0833, 2021).", "Spin–orbit coupling is left out, which can move the gradients at and beside Pt. In our tests it moved some heavy elements' by next to nothing, and Bi's in Bi₂Se₃ by over half."], "caution": "Some of these results are doubtful; see the notes after them.", "values": {"sites": {"Pt": {"Vzz_1e21_V_per_m2": null}, "Ge": {"Vzz_1e21_V_per_m2": -7.51, "asymmetry": 0.96, "Vzz_axis": "towards a neighbouring Pt", "isotope": "73Ge", "quadrupole_coupling_size_MHz": 35.6, "highest_NQR_line_MHz": 5.47}}}, "structure": {"cell": {"a": 5.768, "b": 3.715, "c": 6.128}, "sites": [["Pt", "4c", 0.0031, 0.25, 0.1933], ["Ge", "4c", 0.3133, 0.25, 0.9128]], "relaxed_in": "r²SCAN", "starting_structure": "a measured one from the Crystallography Open Database"}, "ground_state": {"method": "r²SCAN", "program": "dft", "energy_above_hull_meV_per_atom": 0, "magnetic_order": "none"}, "notes_on_the_results": {"notes": ["In 10²¹ V/m², Vzz comes out as +5.6 (asymmetry 0.17) at Pt. That isn't given as a value, since it's what is left of large parts that cancel, on which our codes have disagreed.", "By Löwdin's projections, Ge's p orbital along the axis of Vzz holds 0.99 electrons, and the two across it 0.88 each on average. These counts move charge from anions to cations, so they compare only between sites with like neighbours, and to about 0.03 electron. So small an imbalance says little about the gradient.", "Where the asymmetry is near 1, Vzz's sign and axis say little."]}, "run_times": {"this_property": ["r²SCAN single point with electric field gradients, 2 runs (8 atoms): 11 s (1,456 k-points) and 25 s (3,000 k-points) on 16 vCPUs.", "r²SCAN single point (8 atoms, 648 k-points): 17 s on 4 vCPUs (AMD EPYC).", "Together these used 11 vCPU-minutes."]}}